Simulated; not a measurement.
{"formula": "Sr6N3I2Cl", "space_group": "P-3m1", "property": "band gap under pressure", "method": {"name": "r²SCAN+rVV10, from cells of slightly less and more volume with the shape and atoms relaxed, at 0 K", "program": "dft", "known_error": "In our tests of r²SCAN on nine mostly stiff crystals without moments, the gap's dE/d ln V was on average 1.0 eV from the measured one and its dE/dP 7 meV per GPa, though a soft crystal's error per GPa can be many times that."}, "notes": ["The slopes leave out spin–orbit coupling, which can change them.", "The remaining notes are on the crystal's structure and ground state.", "The gap in r²SCAN+rVV10 is typically 20 to 30% too narrow, by our tests."], "values": {"gap_slope_with_pressure_meV_per_GPa": -37.8, "gap_slope_with_log_volume_eV": 1.91, "least_direct_gap_slope_with_log_volume_eV": 1.91, "hydrostatic_bulk_modulus_GPa": 50.6}, "structure": {"cell": {"a": 3.956, "c": 22.364}, "sites": [["Sr", "2c", 0, 0, 0.287], ["Sr", "2d", "1/3", "2/3", 0.059], ["Sr", "2d", "1/3", "2/3", 0.595], ["N", "1a", 0, 0, 0], ["N", "2d", "1/3", "2/3", 0.3461], ["I", "2d", "1/3", "2/3", 0.8271], ["Cl", "1b", 0, 0, 0.5]], "relaxed_in": "r²SCAN+rVV10", "starting_structure": "a calculated one, made by putting other elements into a structure from the Materials Project or the Crystallography Open Database and relaxing it with the learned potential PET-OMat"}, "ground_state": {"method": "r²SCAN+rVV10", "program": "dft", "energy_above_hull_meV_per_atom": 4, "band_gap_eV": 2.18, "band_gap_with_spin_orbit_eV": 2.17, "magnetic_order": "none"}, "notes_on_the_results": {"notes": ["With 2% less and more volume (steps of 0.02 in ln V), and the shape and atoms relaxed, the pressure changes by +1.06 and −0.97 GPa, which is a bulk modulus of 50.6 GPa. Each 1% of volume changes a by 0.32% and c by 0.37%.", "The r²SCAN+rVV10 gap changes by −39 meV when squeezed and by +37 meV when stretched, so dE/d ln V is 1.91 eV and dE/dP is −37.8 meV per GPa.", "The gap stays direct, so the least direct gap has nearly the same slope."]}, "run_times": {"this_property": ["r²SCAN+rVV10 relaxation in a fixed cell, 5 runs (12 atoms, 200 k-points): from 10 s (3 steps) to 13 s (1 step) on 16 vCPUs (Intel Xeon), summing to 58 s.", "r²SCAN+rVV10 single point with band energies, 3 runs (12 atoms, 36 k-points, bands at 26 k-points): 15 to 35 s each on 4 vCPUs (Intel Xeon), summing to 83 s.", "Together these used 21 vCPU-minutes."]}}